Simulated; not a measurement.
{"formula": "KRuO4", "space_group": "I4_1/a", "property": "band gap", "method": {"name": "HSE06, without phonons or spin–orbit coupling", "program": "dft", "known_error": "In our one test on a magnet of a 4d or 5d metal HSE06's gap was about 2 eV wider than the measured one, and in 44 magnetic insulators of 3d metals it missed by 0.7 eV on average."}, "notes": ["An atomic sphere holds only a third to three quarters of a 4d or 5d ion's spin.", "Coordinates of k are in the reciprocal axes of the conventional cell.", "The remaining notes are on the crystal's structure and ground state.", "r²SCAN can choose the wrong magnetic order, or give one to a crystal that really has none."], "caution": "Some of these results are doubtful; see the notes after them.", "structure": {"origin_choice": 2, "cell": {"a": 5.652, "c": 12.607}, "sites": [["K", "4a", 0, 0.25, 0.125], ["Ru", "4b", 0, 0.25, 0.625], ["O", "16f", 0.1227, 0.0248, 0.6991]], "relaxed_in": "r²SCAN", "starting_structure": "a measured one from the Crystallography Open Database"}, "values": {"band_gap_eV": 1.59, "gap_type": "indirect", "valence_top_at": "zone-boundary point k = (0.5, 0.5, 0)", "conduction_bottom_at": "Γ", "least_direct_gap_eV": 1.77, "least_direct_gap_at": "Γ", "sizes_of_the_largest_moments_within_atomic_spheres_μB": {"Ru": 0.38}}, "measured": ["Measured: ordered moment 0.57 μB (for Ru, estimated from a single weak magnetic reflection, at 3.5 K, by neutron diffraction, on a powder).", "Measured: ordered moment 0.57 μB (for Ru, 3.5 K, neutron powder diffraction)."], "ground_state": {"method": "r²SCAN", "program": "dft", "energy_above_hull_meV_per_atom": 0, "band_gap_eV": 0.21, "magnetic_order": "antiferromagnetic"}, "notes_on_the_results": {"notes": ["HSE06 can hold up moments and open a false gap in a compound of a 4d or 5d metal that is really a metal, as many ruthenates and molybdates are.", "The remaining notes are on the crystal's structure and ground state.", "The ground state leaves out spin–orbit coupling, which is strong on Ru, and can change or remove the moments, and with them the order and any gap."]}, "run_times": {"this_property": ["HSE06 single point with band energies, 2 runs (12 atoms, 32 k-points, spin-polarised): 48 s (bands at 4 k-points) and 53 s (bands at 5 k-points) on 16 vCPUs."]}}